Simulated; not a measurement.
{"formula": "Rb3Ti3O(PO4)3(P2O7)", "space_group": "Pca2_1", "property": "the band gap in LAK, TASK, mTASK or HLE17, semilocal stand-ins for a hybrid", "method": {"name": "a meta-GGA made for gaps, starting from the crystal as relaxed in r²SCAN", "program": "VASP 6.6.1", "settings": {"functional": "HLE17"}, "run_in": "HLE17", "in_general": "Each meta-GGA is self-consistent on the ground state's structure and magnetic order, without spin–orbit coupling. Against measured gaps, our mean signed errors for s–p semiconductors and for insulators over 4.5 eV were: TASK +0.1 and −0.5 eV, mTASK +0.4 and +0.5, LAK −0.2 and −2.4, HLE17 −0.3 and −1.7, and r²SCAN −0.6 and −2.5. All were low for oxides with empty d shells, and TASK averaged −0.7 in oxides and fluorides. VASP gives the levels, and our own scripts find the band edges. Any check in GPAW calls Libxc through a wrapper of our own for LAK and HLE17, and makes some of its PAW files afresh.", "caveats": ["HLE17's authors scaled its exchange and correlation empirically, partly to match semiconductors' measured band gaps, and this crystal may have been among those used."]}, "values": {"band_gap_in_HLE17_in_eV": 2.63, "excess_of_the_least_direct_gap_over_the_band_gap_in_HLE17_in_eV": 0.03}, "structure": {"cell": {"a": 18.358, "b": 6.316, "c": 14.847}, "sites": [["Rb", "4a", 0.1486, 0.1321, 0], ["Rb", "4a", 0.1534, 0.1291, 0.5536], ["Rb", "4a", 0.176, 0.1513, 0.2785], ["Ti", "4a", 0.0444, 0.7439, 0.1528], ["Ti", "4a", 0.0514, 0.7441, 0.3897], ["Ti", "4a", 0.1476, 0.7524, 0.7811], ["P", "4a", 0.0025, 0.2457, 0.4204], ["P", "4a", 0.0101, 0.755, 0.6236], ["P", "4a", 0.1024, 0.2547, 0.7775], ["P", "4a", 0.2225, 0.641, 0.1284], ["P", "4a", 0.2269, 0.6437, 0.4373], ["O", "4a", 0.0164, 0.7587, 0.0198], ["O", "4a", 0.0285, 0.759, 0.5236], ["O", "4a", 0.0358, 0.4407, 0.1469], ["O", "4a", 0.0393, 0.0562, 0.1481], ["O", "4a", 0.0487, 0.4408, 0.3974], ["O", "4a", 0.0509, 0.0558, 0.3958], ["O", "4a", 0.0537, 0.2527, 0.8612], ["O", "4a", 0.0593, 0.2512, 0.6895], ["O", "4a", 0.067, 0.7594, 0.8627], ["O", "4a", 0.0705, 0.7481, 0.2696], ["O", "4a", 0.0818, 0.762, 0.6781], ["O", "4a", 0.1477, 0.7469, 0.117], ["O", "4a", 0.1509, 0.4527, 0.7795], ["O", "4a", 0.1546, 0.0645, 0.7805], ["O", "4a", 0.1556, 0.755, 0.4124], ["O", "4a", 0.2112, 0.7593, 0.8881], ["O", "4a", 0.2219, 0.4058, 0.1316], ["O", "4a", 0.2277, 0.4089, 0.4316], ["O", "4a", 0.2341, 0.7237, 0.5405], ["O", "4a", 0.2358, 0.7554, 0.7039]], "relaxed_in": "r²SCAN", "starting_structure": "a measured one from the Crystallography Open Database"}, "notes_on_the_results": {"notes": ["Band gap in HLE17, by VASP, on the structure that r²SCAN gave: 2.63 eV, indirect, from Γ to a point near k = (0, 0.3, 0). At their nearest, the two edges' k-points lie 0.30 Å⁻¹ apart. The least direct gap is 2.66 eV, at Γ. Here k is in the reciprocal axes of the conventional cell.", "Band gap in r²SCAN itself, by our DFT code in the ground state: 3.07 eV, indirect, from Γ to a point near k = (0, 0.33, 0)."]}, "run_times": {"this_calculation": ["VASP, HLE17 ground state and band-edge search (124 atoms, 6 k-points): 3.2 h on 60 vCPUs (Intel Xeon)."]}}